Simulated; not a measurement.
{"formula": "La8ScMg2", "space_group": "C2/m", "property": "magnetic ground state among collinear orders", "method": {"name": "r²SCAN", "program": "dft", "known_error": "On metals with no moment on V to Ni or in an f shell in our tests, it told rightly whether a magnet has a net moment or is an antiferromagnet in 4 of 7, gave moments to 7 of 18 that have no magnetic order, and made weak magnets' moments several times too large. Its competing phases and elements may have used any of our builds. Put on one zero, their energies agreed within 0.13 meV per atom in nine of ten, but about one magnetic run in fifty ended in another state."}, "notes": ["The moments are spins alone, and a site's is that within a sphere whose radius is about 0.4 of its atom's shortest bond.", "A label such as La1 counts that element's sites, in the structure's order."], "caution": "Some of these results are doubtful; see the notes after them.", "structure": {"cell": {"a": 18.36, "b": 5.141, "c": 8.265, "beta": 107.28}, "sites": [["La", "4i", 0.093, 0, 0.4536], ["La", "4i", 0.1838, 0, 0.9309], ["La", "4i", 0.3677, 0, 0.8118], ["La", "4i", 0.4463, 0, 0.2576], ["Sc", "2a", 0, 0, 0], ["Mg", "4i", 0.2715, 0, 0.3702]], "relaxed_in": "r²SCAN", "starting_structure": "a calculated one from the Alexandria database"}, "values": {"magnetic_order": "ferromagnetic", "kind_of_order_is_decided_in_this_method": false, "net_moment_μB_per_formula_unit": 0.31, "magnetisation_T": 0.01, "site_moments_μB": {"La1": -0.04, "La2": -0.12, "La3": 0.1, "Sc": 0.41}, "spin_polarisation_at_fermi_level_percent": -8, "list_of_orders": [{"order": "parallel spins", "energy_meV_per_magnetic_atom": 0}, {"order": "spins opposed in all of the Sc–Sc pairs at 5.14 Å and all at 8.26 Å (0.2 μB on Sc)", "energy_meV_per_magnetic_atom": 4.3}, {"order": "spins opposed in all of the Sc–Sc pairs at 5.14 Å and none at 8.26 Å (0.3 μB on Sc)", "energy_meV_per_magnetic_atom": 5.9}, {"order": "no moments", "energy_meV_per_magnetic_atom": 19.1}]}, "ground_state": {"method": "r²SCAN", "program": "dft", "energy_above_hull_meV_per_atom": 62}, "notes_on_the_results": {"notes": ["By their coarse meshes of k-points, the list's energies can be several meV off.", "The polarisation is averaged over about 0.1 eV, and is negative since it favours the minority spin.", "The magnetic order is undecided, since a rougher run with opposed spins, which are slight within the atomic spheres, ended near or below parallel spins and wasn't followed up. The values are for the lowest of the other states. DFT often gives a metal weak moments that the real one lacks, so this one's may not be real.", "No state is clearly lower than this one, of those found from seven collinear starts. The list's distances and energies, per Sc, are from rougher runs with fewer k-points, on the structure relaxed from parallel spins. With the full k-points, and relaxed only where that promised a gain, the best other state lies 5.7 meV per Sc higher. One rougher run, whose opposed spins are slight within the atomic spheres, ended 1.0 meV per Sc above parallel spins, and isn't counted among the other states. So parallel spins may lead by less or not at all."]}}